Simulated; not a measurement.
{"step": "Al(CH3)2* + WF6* → Al(CH3)2F* + WF5*", "face": "W(110)", "about": "Part of a network of reactions for the thermal atomic layer deposition of W on itself. The slab was cut from the crystal at rev-vdW-DF2's lattice (a = 3.172 Å), and is 6.7 Å thick, with its lowest 50% of atoms held. In rev-vdW-DF2's tests of this slab with Cl, CO and an adatom, a finer k-mesh than the energies' moved an energy of adsorption by up to 0.04 eV (2.1%), a wider cell (where the site was the same) by 0.010 eV (0.5%), and more held layers by 0.02 eV (0.8%), where the percentages are of those energies' mean size.", "method": "Plane-wave PAW DFT in our DFT code. rev-vdW-DF2 made the structures and vibrations, from starts that learned potentials proposed, and r²SCAN+rVV10, optB88-vdW and RPBE are single points on those structures. optB88-vdW is close kin to rev-vdW-DF2, so their agreement shows little, and RPBE has no dispersion, so it binds large fragments too weakly. A star marks what is adsorbed. Each fragment is alone in its cell on a clean face, where a film that grows is crowded and rough. Energies are electronic, with no zero-point energy unless they say so. The slab is W100, with its lowest 50 atoms held, in a cell of 1.78 nm² by 25 Å, with a dipole correction. Its k-mesh is 2×2 shifted for structures and 3×3 shifted for energies, which are extrapolated from a Gaussian smearing of 0.2 eV. Each energy had a search for lower electronic states. rev-vdW-DF2's also tested for a magnet, and the other methods have spin only where it found one. Wavenumbers are with the slab held still, so by the reduced mass the stretch of a bond to one of its atoms is too low, by up to about half where that atom is much the lighter. Reactants and products are each at their lowest found, and apart, from runs that aren't among those timed here. For a metal complex that any cycle doses, a whole silane, H2, O2, O3 and N2O, that is only among the forms in which it lands from the gas. Atoms count as bonded within 1.22 times the sum of their covalent radii plus 0.1 Å, and hollows of different stacking aren't told apart.", "search": "The learned potential PET-MAD began 36 scans and 80 guesses with the bonds half made, and refined the lowest, which it also tried at 24 other places. Another learned potential climbed from 32 copies of the lowest tops. DFT tried 1 of the lowest paths, and a lower one may exist. Moves between sites and conformers are taken to be faster than the step. One calculator jumped between all these structures, which is the likely cause of any warning on its trajectory's energy.", "known_errors": ["Against 15 barriers of small molecules on Ru, Rh, Ir and NiAl, derived from measurements (three are those of functionals that match molecular beams, one of them RPBE), the mean absolute error was 0.41 eV (46% of the mean size) in rev-vdW-DF2, 0.50 (55%) in r²SCAN+rVV10, 0.35 (39%) in optB88-vdW and 0.16 (18%) in RPBE. On average rev-vdW-DF2 put the 7 from the gas 0.56 eV (77%) too low, the 5 splittings on the surface 0.29 eV (31%) too low and the 3 recombinations 0.28 eV (22%) too high. In rev-vdW-DF2, 29 differences between them of over 0.2 eV (0.87 on average) were 58% off, and 86% had the right sign. So rev-vdW-DF2 missed our pass mark (0.2 eV and 25%, with differences under 50% off and 85% right in sign). RPBE met it. Trends between faces are barely tested. No measured case had a halogen, a precursor or a large ligand, or was on Mo or a silicide.", "In all 26 whole reactions that were checked against tabulated enthalpies (of metal halides, carbonyls and RuO₄), all four methods put the way from the gaseous precursor to the film too far uphill, by a mean 1.6 to 1.9 eV a molecule (47% to 57% of the mean size). Their spread doesn't show this error, and how it's shared among the steps is unknown.", "A random 162 steps were searched again on PET-MAD alone, about three times as hard and from another seed. In rev-vdW-DF2 its top was over 0.1 eV lower (about 14% of a typical barrier) in 24, and that much higher in 11. Only 10 of the lower ones were converged saddles that lead to the products, and those were at most 0.5 eV lower.", "As a test of the program alone, VASP made r²SCAN+rVV10 single points on the same structures for 1099 steps of smaller fragments without spin. Its barriers differed from our DFT code's by a mean 0.004 eV (0.6% of their mean size), and by at most 0.03."], "outcome": "On the lowest proposed path DFT couldn't converge this step's saddle, so the barrier is only an estimate, which may be too high or too low. The top is no stationary point: DFT relaxed it with its reacting coordinates held where PET-MAD's path was highest, and with springs on any other bond within the adsorbate that was about to part. ", "reaction_energy_eV": {"rev-vdW-DF2": -2.58, "r²SCAN+rVV10": -2.78, "optB88-vdW": -2.32, "RPBE": -1.84, "range": "0.94 eV, 39% of their mean size (0.46 eV without RPBE)", "signs": "agree"}, "in_rev-vdW-DF2": {"apart": {"Al(CH3)2*": "Al to 4 W; C to 1 W", "WF6*": "F to 1 W (×3)", "Al(CH3)2F*": "Al to 4 W; C to 2 W (×2); H to 1 W (×2)", "WF5*": "W to 4 W; F to 1 W (×4)"}, "at_the_top": {"bonds_to_the_slab_Å": {"Al1–W(s)": [2.67, 2.75, 2.85], "C2–W(s)": [2.5], "W10–W(s)": [2.65, 2.83, 2.93], "F12–W(s)": [2.2], "F14–W(s)": [2.15], "F15–W(s)": [2.3, 2.37], "F16–W(s)": [2.23]}, "own_bonds_Å": {"Al1–C2": 2.07, "Al1–C6": 1.96, "W10–F11": 1.93, "W10–F12": 2.02, "W10–F13": 1.88, "W10–F14": 2.14, "W10–F15": 2.19, "W10–F16": 2.04}, "bader_charge_e": -1.45, "bader_charges_e": {"Al1": 1.64, "C2": -0.74, "C6": -0.71, "W10": 2.17, "F11": -0.61, "F12": -0.67, "F13": -0.6, "F14": -0.69, "F15": -0.71, "F16": -0.67}, "work_function_eV": {"clean": 5.04, "with_it": 5.3}, "d_band_centre_of_the_bonded_atoms_when_clean_eV": 0.01, "largest_move_of_a_slab_atom_Å": 0.16, "wavenumbers_cm-1": "45i 49 57 65 73 81 91 100 109 115 137 155 182 191 197 203 224 231 262 288 301 309 323 340 367 401 406 424 445 476 564 602 622 635 661 681 1161 1170 1347 1369 1383 1397 2850 2925 2933 2987 3010 3040", "structure_Å": "Al1 0.00 0.00 2.21; C2 0.49 1.97 2.63; H3 1.31 1.72 3.33; H4 -0.43 2.18 3.19; H5 0.79 2.94 2.20; C6 -0.35 -0.87 3.93; H7 -0.59 -1.93 3.80; H8 -1.19 -0.39 4.45; H9 0.55 -0.78 4.57; W10 -4.26 -2.88 2.29; F11 -3.95 -2.13 4.04; F12 -6.22 -3.36 2.19; F13 -4.36 -4.59 3.07; F14 -3.01 -1.18 2.00; F15 -5.42 -1.07 1.93; F16 -2.34 -3.57 2.20; W(s) -1.22 -1.04 -0.03; W(s) 1.54 -1.01 0.03; W(s) 0.63 1.59 0.16; W(s) -5.81 -3.66 0.05; W(s) -3.00 -3.63 0.08; W(s) -3.95 -0.98 0.08; W(s) -6.73 -0.96 0.04"}}, "notes": ["WF6* is taken as it lands from the gas, with no full bond from its W to the slab. A form with one may be much lower, and may be the one in which it lands on another face.", "Whatever has over nine atoms other than H is in a wider cell than the rest. Each energy is taken against its own cell's clean slab.", "In rev-vdW-DF2, r²SCAN+rVV10, optB88-vdW the top lies below the reactants or the products, so the barrier is only the rise to the higher of those."], "notes_on_the_results": {"doubts": ["Al(CH3)2F* is 0.14 eV higher in rev-vdW-DF2 in the lowest pose found with no bond past the usual limit."]}, "run_times": ["a search for a fragment's poses with the learned potential PET-MAD (109 atoms): 537 s on 16 vCPUs (AMD EPYC).", "a search for a step's saddles with the learned potential PET-MAD (116 atoms): 3,606 s on 16 vCPUs (AMD EPYC).", "rev-vdW-DF2 search for a saddle and its ends in our DFT code, with the learned potential PET-MAD choosing the steps (116 atoms): 6,654 s on 16 vCPUs (AMD EPYC).", "rev-vdW-DF2 relaxation of a slab in our DFT code (100 atoms): 89 s on 16 vCPUs (AMD EPYC).", "rev-vdW-DF2 single point on a slab in our DFT code, with a search for lower electronic states, 2 runs (100 atoms): 66 to 1,211 s each on 16 vCPUs (AMD EPYC, Intel Xeon).", "r²SCAN+rVV10 single point on a slab in our DFT code, with a search for lower electronic states, 2 runs (100 to 116 atoms): 355 to 385 s each on 16 vCPUs (AMD EPYC).", "optB88-vdW single point on a slab in our DFT code, with a search for lower electronic states, 2 runs (100 to 116 atoms): 117 to 130 s each on 16 vCPUs (AMD EPYC).", "RPBE single point on a slab in our DFT code, with a search for lower electronic states, 2 runs (100 to 116 atoms): 159 to 347 s each on 16 vCPUs (Intel Xeon).", "searches for saddles and their ends with a learned potential, and not DFT (116 atoms): 61 s on one shared H100.", "a run of our DFT code that needed more memory (116 atoms): 803 s on 16 vCPUs (AMD EPYC).", "rev-vdW-DF2 single point on a slab in our DFT code, with a search for lower electronic states (116 atoms): 359 s on 32 vCPUs (AMD EPYC).", "rev-vdW-DF2 force constants of an adsorbate by finite differences in our DFT code, 3 runs (116 atoms): 1,145 to 4,296 s each on 16 vCPUs (AMD EPYC, Intel Xeon)."]}